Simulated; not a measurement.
{"formula": "CeNiSn", "space_group": "P6_3/mmc", "property": "magnetic ordering temperature, exchange couplings and magnons", "method": {"name": "r²SCAN linear response, with a classical Monte Carlo", "program": "The DFT code and UppASD 6.0.2"}, "notes": ["The spins are turned slightly, with all the electrons free to relax, and the energy is mapped on E = −Σ J e·e over pairs of unit vectors, so a positive J favours parallel spins.", "The response is on a k-mesh of 432 points, with 132 empty bands and a smearing of 0.1 eV.", "The Curie–Weiss temperature is much rougher than an ordering temperature, and can have the wrong sign where couplings compete.", "The remaining notes are on the crystal's structure and ground state.", "A real form can lie above another if it is made at high pressure or temperature. DFT can also misrank two forms, as r²SCAN puts rutile above anatase, and hcp Co above bcc.", "r²SCAN leaves the 4f electron of trivalent Ce at the Fermi level, which can make an insulator a metal. A partly filled 4f shell has several states in r²SCAN, and a calculation can end in one that is up to 0.1 eV per atom above the lowest.", "r²SCAN can give a metal moments that are too large, or that the real one lacks, and can choose the wrong order."], "caution": "Some of these results are doubtful; see the notes after them.", "structure": {"cell": {"a": 4.525, "c": 7.622}, "sites": [["Ce", "2a", 0, 0, 0], ["Ni", "2c", "1/3", "2/3", 0.25], ["Sn", "2d", "1/3", "2/3", 0.75]], "relaxed_in": "r²SCAN", "starting_structure": "a calculated one from the Materials Project"}, "values": {"neel_temperature_K": null}, "ground_state": {"method": "r²SCAN", "program": "dft", "energy_above_hull_meV_per_atom": 80, "magnetic_order": "antiferromagnetic"}, "notes_on_the_results": {"notes": ["Because of the f moments of Ce, none of the figures below is given as a value.", "In this calculation it is a metal. Its spins are Ce 0.98 μB, with what they induce around them. Spin–orbit coupling is left out, and the functional describes the f moments of Ce badly, so what follows may be far from the truth.", "The chief couplings in meV, each with the first atom's number of such neighbours and how their spins lie: Ce–Ce +0.39 (2 at 3.81 Å, parallel), −1.72 (6 at 4.52 Å, 67% opposed), −0.37 (12 at 5.92 Å, 67% opposed), −0.04 (12 at 8.71 Å, 67% opposed), −0.14 (4 at 8.86 Å, parallel), −0.05 (8 at 8.86 Å, opposed).", "All of one atom's couplings add up to: Ce +6.53 meV. In such a sum each counts as positive where it favours this order. The model fades them out between 7 and 14 Å, and each sum is of the faded ones, though the chief couplings are given whole. Pairs that the crystal's symmetry relates have different couplings in this order, which no Heisenberg model on a rigid lattice would give. The couplings are therefore averaged, and then add up to: Ce +6.38 meV. In the model, parallel spins lie 11 meV per spin above this order, with the structure held.", "Cooled in UppASD, the model ends in a spiral or canted state, 0.53 meV per spin below this order. That gain is 14.2% of the cooled state's energy. In that state the Ce–Ce pairs at 4.52 Å that are parallel in this order have a mean cosine of −0.50, and the Ce–Ce pairs at 4.52 Å that are opposed in this order have a mean cosine of −0.50. That is for the averaged couplings. With those that were calculated, a small turn lowers this order's energy.", "In a classical Monte Carlo (UppASD) the cooled state orders at 16 K, against 29 K in mean field. That state isn't the collinear order that was calculated. Couplings from small turns may not hold so far from the calculated order, so they suggest only that turning some spins would lower it. Moments this small change their size as they turn, which the model leaves out, so the temperatures may be wrong by a factor of two or more. The Curie–Weiss temperature is −59 K.", "The remaining notes are on the crystal's structure and ground state.", "The crystal lies 80 meV per atom above another structure of this formula, one built by analogy with a form of ThNiSn, in space group F-43m."]}, "run_times": {"this_property": ["r²SCAN single point (12 atoms, 54 k-points, spin-polarised, light settings): 15 s on 4 vCPUs (AMD EPYC).", "r²SCAN single point with exchange couplings (12 atoms, 432 k-points, spin-polarised): 45 min on 16 vCPUs (AMD EPYC).", "UppASD, classical Heisenberg Monte Carlo temperature scan with the model's ground state (4 spins and 324 couplings per cell, supercells of some thousands of spins): 60 s on 16 vCPUs (AMD EPYC).", "Together these used 12 vCPU-hours."]}}